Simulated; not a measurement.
{"formula": "RbGeI3", "space_group": "P2_12_12_1", "property": "electric field gradients and quadrupole couplings", "method": {"name": "r²SCAN+rVV10", "program": "dft", "known_error": "In our tests on 74 crystals, 83 quadrupole couplings of various elements lay typically 10% from the measured ones, and within 25% four times in five, though small ones can be far off."}, "notes": ["The gradients are for atoms at rest. Vzz is the tensor's principal value of largest size. A coupling is the size of eQVzz/h, for the isotope's tabulated quadrupole moment Q (Stone, IAEA, INDC(NDS)-0833, 2021). A site's number counts its element's sites in the structure's order.", "Spin–orbit coupling is left out, which can move the gradients at and beside I. In our tests it moved some heavy elements' by next to nothing, and Bi's in Bi₂Se₃ by over half.", "The remaining notes are on the crystal's structure and ground state.", "The gap of a halide in r²SCAN+rVV10 is typically 25 to 35% too narrow, by our tests.", "With spin–orbit coupling a gap in r²SCAN+rVV10 is usually too narrow, so it needn't be nearer the real one than the gap without."], "caution": "Some of these results are doubtful; see the notes after them.", "structure": {"cell": {"a": 4.482, "b": 10.151, "c": 16.785}, "sites": [["Rb", "4a", 0.0046, 0.1717, 0.3295], ["Ge", "4a", 0.0304, 0.4088, 0.9383], ["I", "4a", 0.0081, 0.7751, 0.3874], ["I", "4a", 0.0068, 0.5412, 0.7899], ["I", "4a", 0.0119, 0.417, 0.5014]], "relaxed_in": "r²SCAN+rVV10", "starting_structure": "a calculated one from the Materials Project"}, "values": {"sites": {"Rb": {"Vzz_1e21_V_per_m2": 1.76, "asymmetry": 0.7, "isotope": "87Rb", "quadrupole_coupling_size_MHz": 5.67, "highest_NQR_line_MHz": 3.06}, "Ge": {"Vzz_1e21_V_per_m2": -2.12, "asymmetry": 0.38, "isotope": "73Ge", "quadrupole_coupling_size_MHz": 10.0, "highest_NQR_line_MHz": 1.65}, "I1": {"Vzz_1e21_V_per_m2": 18.1, "asymmetry": 0.27, "Vzz_axis": "towards a neighbouring Ge", "isotope": "127I", "quadrupole_coupling_size_MHz": 301, "highest_NQR_line_MHz": 88.9}, "I2": {"Vzz_1e21_V_per_m2": 33.5, "asymmetry": 0.37, "Vzz_axis": "towards a neighbouring Ge", "isotope": "127I", "quadrupole_coupling_size_MHz": 558, "highest_NQR_line_MHz": 163}, "I3": {"Vzz_1e21_V_per_m2": 24.4, "asymmetry": 0.99, "isotope": "127I", "quadrupole_coupling_size_MHz": 405, "highest_NQR_line_MHz": 107}}}, "ground_state": {"method": "r²SCAN+rVV10", "program": "dft", "energy_above_hull_meV_per_atom": 0, "magnetic_order": "none"}, "notes_on_the_results": {"notes": ["By Löwdin's projections, I1's p orbital along the axis of Vzz holds 1.65 electrons, and the two across it 1.80 each on average; I2's p orbital along the axis of Vzz holds 1.60 electrons, and the two across it 1.92 each on average; I3's p orbital along the axis of Vzz holds 1.65 electrons, and the two across it 1.86 each on average. These counts move charge from anions to cations, so they compare only between sites with like neighbours, and to about 0.03 electron. In our tests such counts followed large changes of a gradient, but not always those of about 10%.", "Where the asymmetry is near 1, Vzz's sign and axis say little.", "The remaining notes are on the crystal's structure and ground state.", "The ground state's band edges weren't searched for again with spin–orbit coupling, so its gap with that may be too wide."]}, "run_times": {"this_property": ["r²SCAN+rVV10 single point with electric field gradients (20 atoms, 60 k-points): 31 s on 16 vCPUs (AMD EPYC).", "r²SCAN+rVV10 single point (20 atoms, 60 k-points): 50 s on 16 vCPUs (AMD EPYC).", "Together these used 22 vCPU-minutes."]}}